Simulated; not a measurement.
{"defect": "interstitial O", "place": "0.9 Å into the amorphous La₂O₃ from interface 1, amorphous La₂O₃ under amorphous HfO₂", "stack": "amorphous La₂O₃ on amorphous HfO₂", "series": ["interstitial O in a stack of amorphous La₂O₃ on amorphous HfO₂, by its depth at interface 1, amorphous La₂O₃ under amorphous HfO₂"], "model": "The clean cell has 210 atoms and is 11.0 × 11.0 Å in the plane. It repeats 13 Å of amorphous La₂O₃ and 12 Å of amorphous HfO₂, with no vacuum. The periodic stack has 13 Å of amorphous La₂O₃ and 12 Å of amorphous HfO₂, with two abrupt interfaces and no hydrogen. Both glasses were melted and quenched together, with walls to keep their cations from mixing, on the learned potential NEP89, and then annealed on the learned potential PET-MAD, while a restraint kept the layers from polarising along the normal. This one was chosen from 8 that r²SCAN relaxed, by their energies, gaps, built-in fields and odd coordinations. r²SCAN aged it by keeping whichever of 280 local disturbances lowered it, and relaxed its atoms and its period at a fixed area. It is one model of many possible local structures.", "method": "Plane-wave PAW DFT in our DFT code, with waves that fade out about a cutoff of 510 eV and end at 561, the one k-point (¼, ¼, ¼) and 0.01 eV of Gaussian smearing. The meta-GGA r²SCAN and the screened hybrid HSE06 each relaxed all the atoms, at a fixed lattice. The learned potential PET-MAD, which knows no charge, relaxed 78 starts near this site and proposed 28 forms. Rough neutral single points, and then the relaxed states' orbitals, suggested which charges could be stable with the Fermi level between about -0.7 and 5.0 eV on HSE06's scale below. No charge past ±4 was tried, nor past ±2 in a cell that differs from the clean one only by an O atom or an added H. r²SCAN relaxed the likeliest forms, and some that were built by rule, with the charge 0, −1 or −2. In each charge that it held, it also relaxed any new form among the lowest two that another learned potential found from those forms and 32 or more distortions. That search had two rounds, whose starts and forms are counted together, repeats included. The second had more and other distortions, and handed up to twice as many forms to r²SCAN. HSE06 relaxed the lowest of them and further starts, with the charge 0, −1 or −2. Each charge's lowest state was then solved again, in every functional, with a free spin and a search for lower electronic states. A charge counts only if it stays at the defect. Its periodic images are removed by this study's own solution of Komsa and Pasquarello's model, with a Gaussian charge and a fitted dipole between layers of calculated permittivity, lined up at the far atoms. As a check, HSE06 relaxed each state again in a cell of twice the area, without that search. A layer's band edges are calculated apart, in the same functional on a k-mesh, and lined up by the potential at its inner atoms. They are the bulk material's, and lack a thin layer's confinement, though a monolayer's are those of the lone sheet. A crystal's have r²SCAN's shift from spin–orbit coupling, which nothing else has, and a glass's lie in the tails of its bands. No energy has vibrations or temperature.", "known_errors": "Against 10 measured levels of dangling bonds at Si and SiC under SiO₂, HSE06 was 0.58 eV off on average (28% of the gap). That failed our check, as it did no better between like cases than predicting no change. On Si its +1/0 levels were on average 0.31 eV too low (28%), and its 0/−1 levels 0.13 eV too high (12%). On SiC those of a C adatom over a second-layer C, which may not be the measured centre, were 2.01 eV too high (62%). Against 46 measured levels of main-group defects in bulk crystals, placed in the middle of such stacks' channels, HSE06 gave a value for 43, and was 0.13 eV off on average (7% of the gap). That missed our marks, but beat predicting no change between like cases. Against 24 measured levels of transition metals placed likewise, HSE06 was 0.18 eV off on average (13% of the gap). That passed our check. Against 9 measured levels in insulators, which are less surely assigned, HSE06 gave a value for 7, and was 0.54 eV off on average (8% of the insulator's calculated gap), mostly too low. That missed our marks, but beat predicting no change between like cases. Against 36 measured valence offsets at insulators, HSE06 was 0.73 eV off on average (36% of their size), mostly too low. That missed our marks, but beat predicting no change between like cases. HSE06's isotropic hyperfine couplings were a median of 22% from 9 measured ones. That missed our marks, but beat predicting no change between like cases. A 4×4 k-mesh moved r²SCAN's formation energies of seven defects by up to 0.03 eV (about 1%) in a stack on Si that is 12 Å wide, and a Si vacancy's by 0.18 eV (about 5%) in one of 11 Å. The search for forms had one round unless the method says two, and it can miss a lower one, above all in a glass. After one round, a harder search put some charge over 0.1 eV lower in r²SCAN in 18 of 70 random defects, by 0.55 eV on average (19% of those formation energies) and up to 1.3. After two, a third round did so in 8 of 50 others, by 0.47 eV on average (23% of those formation energies) and up to 1.0. A state with fewer than two unpaired electrons had our DFT code's light search for lower electronic states, and its standard one lowered none of 180 such states. In 139 defects, VASP's r²SCAN levels on the same structures differed by 0.02 eV on average (0.8% of the first layer's HSE06 gap).", "notes": ["In HSE06's charge −2 the added atom has displaced one of the stack's own, which leaves O81 as the interstitial. ", "In HSE06's charge −1 and −2 the atoms that have moved or rebonded reach nearly or right across the cell, so that form may need its own periodic images. ", "A level within about 1 eV of an edge of amorphous La₂O₃ may be that of a carrier which the glass traps by itself, beside the defect.", "In charge −2 it lies 2.2 Å into the amorphous La₂O₃ from interface 1, amorphous La₂O₃ under amorphous HfO₂."], "conventions": "Edges, levels and orbitals count from each functional's own valence edge of amorphous La₂O₃, where that layer comes nearest to the defect. A formation energy has the Fermi level there, and exchanges atoms with O₂ molecules. Atoms keep their numbers in the clean stack. The near atoms' places count from the defect's centre, with z across the layers. Each is at its periodic image nearest that, so a bond may cross the cell's edge. An IAO charge is an atom's charge in our DFT code's intrinsic atomic orbitals. A distortion includes any shift of whole layers against each other, which so small a cell can exaggerate.", "band_edges_eV": {"HSE06": {"amorphous La₂O₃": {"valence": 0.0, "conduction": 4.72}, "amorphous HfO₂": {"valence": -0.69, "conduction": 4.87}}, "HISS": {"amorphous La₂O₃": {"valence": 0.0, "conduction": 5.35}, "amorphous HfO₂": {"valence": -0.85, "conduction": 5.51}}, "TASK": {"amorphous La₂O₃": {"valence": 0.0, "conduction": 4.85}, "amorphous HfO₂": {"valence": -0.68, "conduction": 4.64}}, "r²SCAN": {"amorphous La₂O₃": {"valence": 0.0, "conduction": 3.73}, "amorphous HfO₂": {"valence": -0.57, "conduction": 3.87}}}, "lowest held charges as the Fermi level rises through the gap of amorphous La₂O₃": {"HSE06": ["0", "−2"], "HISS": ["0", "−2"], "TASK": ["0", "−2"], "r²SCAN": ["0", "−2"]}, "charge_transition_levels": [{"charges": "0/−1", "eV": {"HSE06": 1.44, "HISS": 1.86, "TASK": 0.71, "r²SCAN": 0.63}, "against amorphous La₂O₃": {"in the gap": ["HSE06", "HISS", "TASK", "r²SCAN"]}, "in_HSE06": {"both_charges_can_be_the_lowest": false, "mass_weighted_distortion_angstrom_root_u": 11.0, "note": "The two charges differ in their bonds, so the distortion and any relaxation energy include that rebonding, which may have a barrier.", "note_on_the_distortion": "Its largest move is O41's, about 9 Å from the defect, and may be a rearrangement of the stack's own. The atoms within 5 Å of the defect give 6.4 Å√u.", "from the edges of amorphous La₂O₃, eV": {"over_valence": 1.44, "under_conduction": 3.28}, "from the edges of amorphous HfO₂, eV": {"over_valence": 2.13, "under_conduction": 3.43}}}, {"charges": "0/−2", "eV": {"HSE06": 1.11, "HISS": 1.53, "TASK": 0.51, "r²SCAN": 0.44}, "against amorphous La₂O₃": {"in the gap": ["HSE06", "HISS", "TASK", "r²SCAN"]}, "in_HSE06": {"both_charges_can_be_the_lowest": true, "mass_weighted_distortion_angstrom_root_u": 20.5, "note": "The two charges differ in their bonds, so the distortion and any relaxation energy include that rebonding, which may have a barrier.", "from the edges of amorphous La₂O₃, eV": {"over_valence": 1.11, "under_conduction": 3.62}, "from the edges of amorphous HfO₂, eV": {"over_valence": 1.79, "under_conduction": 3.76}}}, {"charges": "−1/−2", "eV": {"HSE06": 0.77, "HISS": 1.21, "TASK": 0.31, "r²SCAN": 0.24}, "against amorphous La₂O₃": {"in the gap": ["HSE06", "HISS", "TASK", "r²SCAN"]}, "in_HSE06": {"both_charges_can_be_the_lowest": false, "mass_weighted_distortion_angstrom_root_u": 12.0, "note": "The two charges differ in their bonds, so the distortion and any relaxation energy include that rebonding, which may have a barrier.", "from the edges of amorphous La₂O₃, eV": {"over_valence": 0.77, "under_conduction": 3.95}, "from the edges of amorphous HfO₂, eV": {"over_valence": 1.46, "under_conduction": 4.1}, "at the fixed atoms of charge −1": {"vertical_level_eV": 2.74, "relaxation_energy_eV": 1.96}}}], "U = E(q+1) + E(q−1) − 2E(q), in eV, by q": {"−1": {"HSE06": -0.67, "HISS": -0.65, "TASK": -0.4, "r²SCAN": -0.39}}, "charge_states": [{"charge": "0", "formation_energy_eV": {"HSE06": 0.11, "HISS": 0.03, "r²SCAN": -0.08}, "in_HSE06": {"net_spin_moment_mu_B": 0, "atoms": [{"atom": "O211", "bonds_angstrom": {"O80": 1.466, "Hf116": 2.134, "La22": 2.481, "La35": 2.871}, "bond_angles_degrees": [76.7, 79.6, 97.0, 97.5, 118.1, 165.2], "iao_charge": -0.39}, {"atom": "La28", "bonds_angstrom": {"O49": 2.389, "O71": 2.391, "O166": 2.469, "O69": 2.484, "O87": 2.546, "O43": 2.633}, "iao_charge": 1.18, "iao_charge_in_the_clean_stack": 1.21}, {"atom": "O64", "bonds_angstrom": {"La21": 2.205, "La17": 2.369, "La35": 2.531, "La26": 2.742}, "bond_angles_degrees": [90.8, 92.8, 95.4, 96.2, 122.5, 144.2], "iao_charge": -0.68, "iao_charge_in_the_clean_stack": -0.69}], "new_bonds_angstrom": {"La15–O80": 2.87, "La22–O211": 2.48, "La26–O64": 2.74, "La35–O211": 2.87, "O80–O211": 1.47, "Hf116–O211": 2.13}, "broken_bonds_angstrom": {"La28–O64": 3.74}, "largest_move_of_a_host_atom_angstrom": {"within 5 Å": 0.94, "beyond": 0.15}, "included_correction_for_periodic_images_eV": 0.0, "near_atoms_angstrom": {"O211": [0.0, 0.0, 0.0], "O80": [-0.84, 0.98, -0.7], "Hf116": [-1.9, -0.4, 0.89], "La22": [0.47, 2.13, 1.19], "La21": [-0.57, -0.85, -2.46], "O190": [-1.04, -2.27, 1.41], "La35": [1.32, -2.38, 0.9], "O81": [-2.37, -1.42, -0.8], "O64": [0.36, -2.56, -1.43], "O131": [-0.32, 0.29, 2.94], "O61": [2.57, 1.58, 0.43], "O85": [-1.98, 1.6, 1.74], "O71": [1.4, 0.21, -3.03], "O169": [2.35, -1.01, 2.75], "O87": [3.7, -0.9, 0.44], "O156": [-3.83, 0.36, 0.4], "O200": [-0.63, 3.93, 0.43], "La28": [3.45, -0.56, -2.07], "La26": [-1.99, -3.74, -0.65], "O43": [3.15, -3.12, -2.57], "La17": [1.44, -4.65, -1.75], "O49": [4.55, 1.56, -1.94], "O166": [-5.35, -1.58, -1.58], "O69": [4.49, -1.03, -4.28]}}, "change of HSE06's formation energy in a cell of twice the area, eV": -0.01, "higher_forms_without_the_electronic_search": {"r²SCAN": [{"eV_higher": 0.93, "net_spin_moment_mu_B": 0, "new_bonds_angstrom": {"La15–O80": 3.02, "La22–O211": 2.44, "La35–O211": 2.6, "O55–Hf130": 2.6, "Hf116–O211": 2.19, "O131–O211": 1.44}, "broken_bonds_angstrom": {"Hf116–O131": 3.05}}, {"eV_higher": 1.27, "net_spin_moment_mu_B": 0, "new_bonds_angstrom": {"La2–O64": 2.62, "La15–O80": 2.7, "La21–O211": 3.03, "La26–O64": 2.45, "La29–O75": 2.65, "La32–O81": 2.87, "La35–O206": 2.76, "La35–O211": 2.41, "Hf114–O210": 2.71, "Hf116–O211": 2.12, "O190–O211": 1.48}, "broken_bonds_angstrom": {"La23–O44": 3.17, "La28–O64": 4.63, "La30–O158": 3.4, "La35–O64": 4.11}}, {"eV_higher": 1.32, "net_spin_moment_mu_B": 0, "new_bonds_angstrom": {"La3–O81": 2.87, "La26–O64": 2.56, "La35–O80": 2.64, "La35–O211": 2.46, "Hf107–O140": 2.78, "Hf107–O211": 2.1, "Hf108–O194": 2.37, "Hf128–O206": 2.49, "O152–O211": 1.44}, "broken_bonds_angstrom": {"La28–O64": 3.99, "La30–O158": 3.41, "Hf92–O194": 3.68, "Hf107–O152": 3.04, "Hf116–O131": 3.08}}]}}, {"charge": "−1", "formation_energy_eV": {"HSE06": 1.55, "HISS": 1.89, "r²SCAN": 0.55}, "in_HSE06": {"net_spin_moment_mu_B": 1, "atoms": [{"atom": "O211", "bonds_angstrom": {"Hf116": 2.062, "La22": 2.388, "La35": 2.481, "La21": 2.715}, "bond_angles_degrees": [93.8, 97.1, 101.8, 105.4, 125.6, 125.6], "iao_charge": -0.61}, {"atom": "O80", "bonds_angstrom": {"Hf116": 2.438, "La21": 2.516, "La15": 2.713, "La22": 2.73, "La3": 2.859}, "iao_charge": -0.56, "iao_charge_in_the_clean_stack": -0.73}, {"atom": "La3", "bonds_angstrom": {"O37": 2.238, "O156": 2.429, "O49": 2.448, "O67": 2.457, "O56": 2.464, "O80": 2.859}, "iao_charge": 1.09, "iao_charge_in_the_clean_stack": 1.1}, {"atom": "O38", "bonds_angstrom": {"La23": 2.326, "La29": 2.436, "La10": 2.519, "La13": 2.586, "La18": 3.036}, "iao_charge": -0.69, "iao_charge_in_the_clean_stack": -0.69}, {"atom": "O166", "bonds_angstrom": {"La4": 2.359, "La32": 2.407, "La28": 2.459, "La30": 2.483}, "bond_angles_degrees": [86.9, 99.1, 103.0, 107.3, 107.8, 141.9], "iao_charge": -0.69, "iao_charge_in_the_clean_stack": -0.71}, {"atom": "La13", "bonds_angstrom": {"O204": 2.276, "O37": 2.306, "O69": 2.475, "O76": 2.556, "O38": 2.586, "O44": 2.614}, "iao_charge": 1.08, "iao_charge_in_the_clean_stack": 1.11}, {"atom": "O41", "bonds_angstrom": {"La25": 2.35, "La31": 2.525, "La6": 2.576, "La27": 2.669}, "bond_angles_degrees": [87.5, 97.5, 100.9, 107.2, 111.1, 147.6], "iao_charge": -0.78, "iao_charge_in_the_clean_stack": -0.76}, {"atom": "La28", "bonds_angstrom": {"O49": 2.357, "O71": 2.408, "O166": 2.459, "O69": 2.472, "O87": 2.515, "O43": 2.776}, "iao_charge": 1.17, "iao_charge_in_the_clean_stack": 1.21}], "new_bonds_angstrom": {"La3–O80": 2.86, "La15–O80": 2.71, "La21–O211": 2.72, "La22–O211": 2.39, "La26–O64": 2.55, "La27–O41": 2.67, "La35–O211": 2.48, "Hf116–O211": 2.06}, "broken_bonds_angstrom": {"La3–O38": 3.46, "La3–O166": 3.31, "La13–O41": 3.9, "La28–O64": 4.08, "Hf92–O194": 3.12}, "largest_move_of_a_host_atom_angstrom": {"within 5 Å": 1.33, "beyond": 0.78}, "hirshfeld_spins": {"O80": 0.63, "O211": 0.3}, "hyperfine_couplings_MHz": [{"atom": "O80", "isotope": "O-17", "isotropic": -60.9, "principal_values": [-269.9, 42.9, 44.3]}, {"atom": "O211", "isotope": "O-17", "isotropic": -67.7, "principal_values": [-174.3, -14.9, -13.9]}, {"atom": "La35", "isotope": "La-139", "isotropic": 49.5, "principal_values": [35.1, 35.4, 78.2]}, {"atom": "La15", "isotope": "La-139", "isotropic": -10.7, "principal_values": [-13.6, -12.6, -6.0]}], "localised_orbitals": [{"eV": 2.48, "spin": "down", "filling": 0.0, "share_on_the_near_atoms": 0.9, "largest_shares": {"O80": 0.56, "O211": 0.27}}], "included_correction_for_periodic_images_eV": 0.03, "near_atoms_angstrom": {"O211": [0.07, -0.27, 0.2], "O80": [-1.2, 1.09, -0.91], "Hf116": [-1.88, -0.45, 0.85], "La22": [0.47, 1.92, 1.08], "La21": [-0.55, -0.85, -2.37], "La35": [1.2, -2.35, 0.94], "O81": [-2.47, -1.48, -0.79], "O190": [-1.15, -2.37, 1.4], "O131": [-0.29, 0.28, 2.99], "O64": [0.17, -2.71, -1.4], "O85": [-1.97, 1.56, 1.77], "O61": [2.64, 1.54, 0.38], "O71": [1.43, 0.18, -2.98], "O169": [2.38, -0.99, 2.74], "O200": [-0.66, 3.76, 0.35], "O156": [-3.85, 0.36, 0.44], "O87": [3.8, -0.88, 0.45], "La15": [-0.23, 3.26, -2.22], "La28": [3.54, -0.49, -2.02], "La3": [-3.9, 1.16, -1.85], "O56": [-2.4, 2.74, -2.99], "O43": [3.05, -3.17, -2.57], "O67": [-4.23, 3.07, -0.33], "O49": [4.68, 1.56, -1.99], "La32": [-5.02, -1.68, 0.82], "O37": [-3.83, 0.26, -3.9], "La10": [3.41, 3.34, -3.43], "O166": [-5.41, -1.76, -1.55], "La4": [-4.3, -2.08, -3.61], "O69": [4.54, -1.02, -4.21], "La30": [4.75, -4.07, -1.2], "La29": [-3.91, 4.53, -2.65], "O204": [3.46, 1.9, -5.3], "La18": [-2.47, 2.81, -5.48], "O38": [-5.22, 3.27, -4.27], "La13": [-5.48, 0.94, -5.36], "O76": [-4.06, -0.59, -6.84], "O44": [-4.26, 2.54, -7.03], "La31": [2.34, -1.41, -8.28], "La23": [5.4, 4.98, -5.79], "La25": [3.55, 2.3, -8.73], "O41": [4.27, 0.07, -8.95], "La6": [-4.18, 0.4, -9.07], "La27": [3.92, -0.8, -11.45]}}, "higher_forms_without_the_electronic_search": {"r²SCAN": [{"eV_higher": 1.47, "net_spin_moment_mu_B": 1, "new_bonds_angstrom": {"La26–O151": 2.35, "Hf95–O211": 2.45, "Hf107–O211": 2.33, "Hf116–O211": 2.26, "Hf124–O211": 2.01}, "broken_bonds_angstrom": {"La30–O158": 3.41, "Hf95–O167": 2.91, "Hf116–O131": 2.95, "Hf124–O151": 3.77}}]}}, {"charge": "−2", "formation_energy_eV": {"HSE06": 2.32, "HISS": 3.1, "r²SCAN": 0.79}, "in_HSE06": {"net_spin_moment_mu_B": 0, "atoms": [{"atom": "O211", "bonds_angstrom": {"Hf124": 2.017, "Hf116": 2.093, "Hf107": 2.511, "La32": 2.69}, "bond_angles_degrees": [86.8, 99.4, 100.3, 102.8, 106.0, 153.3], "iao_charge": -0.78}, {"atom": "La3", "bonds_angstrom": {"O37": 2.255, "O81": 2.357, "O56": 2.417, "O67": 2.444, "O156": 2.463, "O49": 2.896}, "iao_charge": 1.07, "iao_charge_in_the_clean_stack": 1.1}, {"atom": "O38", "bonds_angstrom": {"La23": 2.29, "La29": 2.426, "La10": 2.512, "La13": 2.556, "La18": 3.077}, "iao_charge": -0.68, "iao_charge_in_the_clean_stack": -0.69}, {"atom": "O166", "bonds_angstrom": {"La4": 2.331, "La32": 2.381, "La30": 2.44, "La28": 2.482}, "bond_angles_degrees": [88.7, 103.1, 104.8, 106.7, 107.6, 139.4], "iao_charge": -0.68, "iao_charge_in_the_clean_stack": -0.71}, {"atom": "La13", "bonds_angstrom": {"O204": 2.272, "O37": 2.299, "O69": 2.465, "O38": 2.556, "O76": 2.588, "O44": 2.684}, "iao_charge": 1.07, "iao_charge_in_the_clean_stack": 1.11}, {"atom": "O41", "bonds_angstrom": {"La25": 2.366, "La31": 2.543, "La6": 2.588, "La27": 2.593}, "bond_angles_degrees": [88.9, 98.8, 99.4, 105.9, 112.6, 148.5], "iao_charge": -0.78, "iao_charge_in_the_clean_stack": -0.76}, {"atom": "La18", "bonds_angstrom": {"O51": 2.372, "O44": 2.386, "O56": 2.396, "O66": 2.397, "O181": 2.417, "O38": 3.077}, "iao_charge": 1.08, "iao_charge_in_the_clean_stack": 1.14}, {"atom": "O37", "bonds_angstrom": {"La3": 2.255, "La13": 2.299, "La4": 2.386}, "bond_angles_degrees": [102.6, 109.6, 121.1], "iao_charge": -0.69, "iao_charge_in_the_clean_stack": -0.7}], "new_bonds_angstrom": {"La3–O81": 2.36, "La15–O81": 2.39, "La21–O151": 2.61, "La22–O81": 2.9, "La23–O52": 3.1, "La26–O64": 2.53, "La26–O151": 2.37, "La27–O41": 2.59, "La28–O61": 3.05, "La32–O211": 2.69, "La35–O80": 2.37, "Hf107–O140": 2.74, "Hf107–O211": 2.51, "Hf108–O194": 2.34, "Hf116–O211": 2.09, "Hf124–O211": 2.02, "Hf128–O206": 2.41}, "broken_bonds_angstrom": {"La3–O38": 3.77, "La3–O166": 3.61, "La13–O41": 4.04, "La18–O37": 3.4, "La22–O134": 3.2, "La23–O44": 3.16, "La26–O81": 5.18, "La28–O64": 4.19, "O81–Hf116": 3.0, "Hf92–O194": 3.7, "Hf107–O151": 4.25, "Hf108–O208": 3.03, "Hf124–O151": 5.24}, "largest_move_of_a_host_atom_angstrom": {"within 5 Å": 3.3, "beyond": 0.91}, "included_correction_for_periodic_images_eV": 0.07, "near_atoms_angstrom": {"O80": [0.09, -0.38, 0.37], "La22": [0.5, 1.83, 0.92], "Hf116": [-1.84, -0.52, 1.0], "O81": [-1.21, 1.22, -1.35], "La21": [-0.46, -0.84, -2.25], "La35": [1.15, -2.4, 0.99], "O85": [-1.91, 1.54, 1.76], "O64": [0.2, -2.76, -1.26], "O61": [2.7, 1.42, 0.3], "O131": [-0.35, 0.16, 3.05], "O190": [-1.19, -2.47, 1.51], "O71": [1.5, 0.16, -2.98], "O200": [-0.68, 3.69, 0.29], "O169": [2.4, -1.02, 2.78], "O156": [-3.77, 0.35, 0.46], "O87": [3.83, -0.98, 0.48], "La28": [3.58, -0.4, -1.98], "La3": [-3.51, 1.23, -1.83], "O211": [-3.03, -1.16, 2.6], "O56": [-2.46, 2.95, -3.16], "Hf107": [-1.95, -3.36, 3.12], "O67": [-4.21, 3.04, -0.34], "La32": [-4.93, -1.68, 0.77], "O49": [4.63, 1.63, -2.1], "O37": [-3.81, 0.28, -3.85], "La10": [3.36, 3.4, -3.48], "O166": [-5.43, -1.82, -1.55], "La4": [-4.31, -2.03, -3.59], "Hf124": [-4.2, -0.84, 4.21], "O69": [4.54, -0.99, -4.19], "La30": [4.67, -4.05, -1.17], "O181": [-0.91, 1.18, -6.15], "O204": [3.45, 1.9, -5.34], "La29": [-3.99, 4.62, -2.74], "La18": [-2.48, 2.92, -5.55], "O38": [-5.29, 3.38, -4.37], "La13": [-5.47, 1.0, -5.27], "O51": [-3.23, 5.1, -5.01], "O76": [-4.07, -0.55, -6.81], "O66": [-1.55, 3.93, -7.51], "O44": [-4.25, 2.53, -7.11], "La31": [2.31, -1.4, -8.27], "La23": [5.35, 5.08, -5.86], "La25": [3.56, 2.29, -8.69], "O41": [4.27, 0.05, -8.99], "La6": [-4.18, 0.44, -9.03], "La27": [3.93, -0.79, -11.42]}}, "higher_forms_without_the_electronic_search": {"r²SCAN": [{"eV_higher": 1.42, "net_spin_moment_mu_B": 0, "new_bonds_angstrom": {"La3–O81": 3.02, "La26–O151": 2.33, "Hf95–O211": 2.42, "Hf107–O211": 2.24, "Hf116–O211": 2.26, "Hf124–O211": 2.02}, "broken_bonds_angstrom": {"La30–O158": 3.55, "Hf95–O167": 3.0, "Hf116–O131": 3.04, "Hf124–O151": 3.69}}]}}], "to_add_to_HSE06's_formation_energies_eV": {"with O from amorphous La₂O₃ that is in equilibrium with the element La": 5.65}, "agreement_of_the_functionals": {"formation_energies_of_one_sign": "2 of 3"}, "run_times": ["r²SCAN relaxation in our DFT code (210 atoms): 86 s on 16 vCPUs (AMD EPYC).", "search of the defect's forms with the learned potential PET-MAD, 2 runs (211 atoms): 281 to 357 s each on 16 vCPUs (Intel Xeon).", "r²SCAN single point with a search for lower states in our DFT code (210 atoms): 409 s on 16 vCPUs (AMD EPYC).", "r²SCAN rough single points on the proposed forms in our DFT code, 4 runs (211 atoms): 120 to 281 s each on 16 vCPUs (AMD EPYC 9755).", "r²SCAN relaxation in our DFT code, 18 runs (210 to 211 atoms): 14 to 36 s each on one H100.", "relaxations with a learned potential, and not DFT, 6 runs (211 atoms): 9 to 22 s each on one shared H100.", "r²SCAN single point with a search for lower states in our DFT code, 3 runs (211 atoms): 16 to 18 s each on one H100.", "HSE06 relaxation in our DFT code, 2 runs (210 to 420 atoms): 26 to 34 s each on one H200.", "HSE06 single point with a search for lower states in our DFT code (210 atoms): 53 s on one H200.", "HSE06 relaxation in our DFT code, 7 runs (211 to 421 atoms): 21 to 174 s each on one H100.", "HSE06 single point with a search for lower states in our DFT code, 4 runs (211 atoms): 53 to 59 s each on one H100.", "HISS single point with a search for lower states in our DFT code, 3 runs (211 atoms): 71 to 72 s each on one H100.", "HISS single point with a search for lower states in our DFT code (210 atoms): 81 s on one H200.", "TASK single point with a search for lower states in our DFT code, 3 runs (211 atoms): 16 to 18 s each on one H100.", "TASK single point with a search for lower states in our DFT code (210 atoms): 364 s on 16 vCPUs (AMD EPYC)."]}